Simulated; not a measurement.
{"film": "amorphous In–Ga–Zn oxide (In:Ga:Zn = 1:2:1)", "defect": "one added F", "series": "Added F atoms in amorphous In–Ga–Zn oxide (In:Ga:Zn = 1:2:1), from site to site", "method": "Plane-wave PAW DFT in our DFT code, at the one k-point (¼, ¼, ¼) and at the film's own fixed lattice. r²SCAN found the structures, with the middle of a smooth cutoff at 330 eV in the searches and then at 540 eV. HSE06, DD-PBE0 and HISS are single points at those structures, at 510 eV. DD-PBE0 has 1/ε∞ = 0.287 of exact exchange, by the film's calculated ε∞, and HISS is a double range-separated hybrid. An even number of electrons was relaxed without spin, and then tested for a lower magnetic state in r²SCAN, but not in the hybrids. \"HSE06, relaxed\" is no single point, but has each structure converged again in HSE06. At each charge DFT relaxed starting structures about the site. Where a first round of those gave a form of the wanted sort, with an even number of electrons, a learned potential proposed more. The lowest form of that sort was taken, which needn't be the lowest in the cell. Where hops were searched, it then settled, step by step, into any lower minimum that it reaches with its charge kept, either over less than 0.2 eV or, if that minimum is no hop away, by a way no higher than its lowest hop. The film wasn't annealed about it. Only the ion F⁻ was searched, between the film's atoms or in the place of an O that it pushes out. The first starts lay within about 3.5 Å of the chosen O, and were followed wherever they relaxed to. A formation energy has the Fermi level at the same method's conduction edge, counts F from ½F₂ at rest, and has Kumagai and Oba's correction for a charge's images. The edges are from a 2×2×2 mesh through Γ. Electrons that spread over more than a quarter of the atoms are the band's, and give no value. Atoms' charges and spins, lengths and harmonic wavenumbers are r²SCAN's, the last with all but the defect's own atoms held. A free energy adds the ideal gases, those atoms' modes and an O₂'s spin states, less the chosen O's three modes for each O of the film that those atoms include or replace, and no other change in the film's vibrations or edges. To see whether the glass itself had relaxed, each of r²SCAN's forms was undone and relaxed, which can miss a gain. A form one hop away wasn't, and may include one. It's the end of a hop that was recorded, and others may end lower. In, Ga and Zn count as bonded to O, F or N within 2.65, 2.35 and 2.5 Å, and to Cl within 0.35 more. Two anions are bonded within 2.1 Å, or 2.3 with Cl. A metal's count of O leaves out an added O₂. Its bond to O is broken or made if it passes that length by 0.15 Å on both sides. Coordinates are in Å from the middle of the defect's anions, or from the O that has most of a lone hole, as are a form's distances to the chosen site and to other forms. The film's change leaves out any atom that is added or taken out, with its bonds.", "film's_making": "The film is modelled by 8 cubic, periodic and stoichiometric cells of 171 atoms, with no surface and no hydrogen of their own. A learned potential cooled each from a melt, at 10 K/ps from 1,900 to 700 K, at no pressure. r²SCAN relaxed the cells to zero pressure, though a cube keeps a shear stress of about 1 GPa, and aged them: it put a vacancy (neutral, and +2) or a proton at each O, or a hydride beside each metal atom, relaxed, undid that and relaxed again, and kept any form that was over 0.04 eV lower with no O–O or metal–metal bond. A wider search can still find lower ones. A sputtered or ALD film isn't made so, and its structure may differ.", "known_errors": "At 30 sites of ten such defects in three compositions, r²SCAN's search was repeated with up to twice the starts and other random shakes. Of their 55 forms, 51 kept their energy within 0.05 eV. The other four differed by 0.3 to 0.5 eV (20 to 35% of r²SCAN's mean gap), two each way, so a search can miss a lower form. In cells four times as large, relaxed again in r²SCAN at the lower cutoff and with no new search, 55 formation energies moved by 0.13 eV, and 39 levels by 0.12 (root mean squares; both about 9% of that gap). Those of charged added O, of two holes and of two trapped electrons moved by up to 0.5. At the same structures, 16 r²SCAN levels differed in VASP by 0.04 eV, and 47 formation energies by 0.08 (root mean squares; 3 and 6% of that gap).", "lab_check": "No energy or level of this defect in an amorphous film was compared with a measurement, so those and their trends with composition are unchecked. In crystals, the enthalpies of making ZnF₂ and GaF₃ from their metals' oxides and F₂, with O₂ given off, were compared with measured ones, at 298 K and with r²SCAN's harmonic modes. HSE06's were 2.5% off (0.05 eV for each F; a root mean square), within our bar of 0.2 eV, r²SCAN's and DD-PBE0's 3%, and HISS's 6%. HSE06's gap of amorphous InGaZnO₄ is 21% under measured ones, and DD-PBE0's and HISS's are 8 to 9% over.", "cell": {"atoms": "In18 Ga36 Zn18 O99", "side_Å": 13.02, "film's_density_g/cm³": 5.66}, "site": "cell 6, site 138, an O that was chosen at random, apart from its cell's others", "cell's_gap_eV": {"r²SCAN": 1.63, "HSE06": 2.75, "DD-PBE0": 3.81, "HISS": 3.72, "HSE06, relaxed": 2.82}, "calculated_static_permittivity_in_the_correction": 12.2, "charges": [{"charge": "−1", "starting_structures": "45", "it_is": "a fluoride ion", "its_anions": [{"atom": "F", "its_metals_(and_how_many_O_each_has)": "Ga at 2.18 Å (4 O), In at 2.19 Å (5 O), Zn at 2.49 Å (3 O)", "Bader_charge_e": -0.81}], "from_the_chosen_site_Å": 4.61, "film's_change": {"furthest_move": "Zn by 0.39 Å"}, "atoms_within_3.5_Å_xyz": "F 0.00 0.00 0.00; Ga -1.26 1.62 0.74; In 1.83 0.76 0.94; Ga -1.17 0.20 -2.05; Zn -0.44 -1.00 2.23; O -1.44 1.79 -1.13; O -1.87 0.22 1.76; O 0.31 -0.95 -2.41; O 0.31 2.12 1.52; O 2.55 0.44 -0.98; O 1.44 -0.89 2.22; O -2.37 -0.94 -1.23; Ga 2.01 -1.08 -1.81; O -0.30 -3.10 -0.10", "its_own_atoms'_wavenumbers_cm⁻¹": [347, 295, 220], "formation_energy_eV": {"r²SCAN": -3.05, "HSE06": -3.03, "DD-PBE0": -3.54, "HISS": -3.69, "HSE06, relaxed": -3.07}, "of_which_the_images'_correction_in_r²SCAN_eV": 0.13, "to_add_for_a_free_energy_eV": {"against": "1 bar of F₂", "100 °C": 0.33, "250 °C": 0.45}}], "note_on_the_runs": "A run of rough relaxations has up to four, with the time of all and the steps of the longest.", "run_times": ["rough r²SCAN relaxations of a search, in our DFT code, 13 runs (171 to 172 atoms): 81 to 2,133 s each on 4 vCPUs (AMD EPYC, Intel Xeon).", "relaxations with a learned potential, and not DFT (172 atoms): 3 s on one shared H100.", "r²SCAN relaxation and single point, in our DFT code, 2 runs (171 to 172 atoms): 286 to 613 s each on 8 vCPUs (AMD EPYC, Intel Xeon).", "single points in HSE06, DD-PBE0, HISS, with the search for lower states, in our DFT code (172 atoms): 58 s on one H100.", "HSE06 relaxation and single point, in our DFT code (172 atoms): 35 s on one H100.", "r²SCAN force constants by finite differences, in our DFT code, 2 runs (171 to 172 atoms): 299 to 471 s each on 8 vCPUs (AMD EPYC, Intel Xeon).", "the molecule F₂ in each method, with its modes, in our DFT code (2 atoms): 127 s on 8 vCPUs (AMD EPYC).", "rough r²SCAN relaxations of a search, in our DFT code (171 atoms): 49 s on 8 vCPUs (AMD EPYC).", "single points in HSE06, DD-PBE0, HISS, with the search for lower states, in our DFT code (171 atoms): 40 s on one H200.", "HSE06 relaxation and single point, in our DFT code (171 atoms): 26 s on one H200.", "single points in r²SCAN, HSE06, DD-PBE0, HISS, with the search for lower states, in our DFT code (171 atoms): 139 s on one H200.", "single points in HSE06, with the search for lower states, in our DFT code (171 atoms): 38 s on one H200."]}